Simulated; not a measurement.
{"film": "Mo", "face": "Mo(110)", "precursor": "Mo(CH2CHCH2)4", "co_reactants": ["CH3CH2OH"], "about": "A calculated cycle of thermal atomic layer deposition (ALD), in growth on one face of the film itself, so it says nothing of nucleation on another material. Its values are calculated, and use a measurement only where they say so. The precursor and the process may never have been tried, and volatility wasn't calculated. * marks an adsorbed species, (g) a gas and (s) a solid. Formulas show which atoms are joined, and no multiple bonds.", "caveat": "In rev-vdW-DF2's tests of this slab with Cl, CO and an adatom, a finer k-mesh than the energies' moved an energy of adsorption by up to 0.03 eV (1.5%), a wider cell (where the site was the same) by 0.02 eV (0.8%), and more held layers by 0.02 eV (0.9%), where the percentages are of those energies' mean size.", "series": ["Thermal ALD on Mo(110) with CH3CH2OH, in which the metal's precursor changes", "Thermal ALD on Mo(110) from Mo(CH2CHCH2)4, in which the co-reactant changes", "Thermal ALD from Mo(CH2CHCH2)4 and CH3CH2OH, in which the film or its face changes"], "conditions": "Mo(CH2CHCH2)4 at 10 Pa for 2 s, then CH3CH2OH at 100 Pa for 10 s, each followed by 5 s in vacuum.", "method": {"slab": "The slab was cut from the crystal at rev-vdW-DF2's lattice (a = 3.149 Å), and is 6.7 Å thick, with its lowest 50% of atoms held.", "dft": "Plane-wave PAW DFT in our DFT code. Each adsorbed fragment and each step was calculated alone on a slab about 11 to 14 Å wide. Learned potentials proposed poses and paths, and rev-vdW-DF2 gave the structures and the adsorbates' harmonic vibrations. r²SCAN+rVV10, optB88-vdW and RPBE are single points on those. optB88-vdW is close kin to rev-vdW-DF2, so their agreement shows little. RPBE has no dispersion, and can leave a molecule unbound on those structures, which acts as a false barrier to its landing, so its kinetics means little for bulky precursors.", "network": "The steps were listed by rule: the loss of each ligand, the scissions of small fragments, chosen transfers of H and of ligands, and the ways to volatile products. A step outside that list may be faster. A metal complex or silane that any of our cycles doses is taken only in the pose in which it lands, even where a step makes it on the face. Some have a form that is lower by 0.2 to about 2 eV, so such a step can be far too slow. A larger ligand breaks down only by the one or two routes that a rough search with the learned potential PET-MAD found easiest, and takes H in one order. That choice matters: for one Ru precursor, adding other cycles' carbon fragments cut the growth 7 to 600 times, and the precursor's own deposition thousands of times.", "rates": "Harmonic transition-state theory, on the adsorbates' own modes less a saddle's lowest, with those under 50 cm⁻¹ raised to that, and ideal gases with their full entropy. There's no tunnelling, and equivalent paths count once. Diffusion and a molecule's landing in its adsorbed state are assumed to have no barrier. An atom joins or leaves a solid, with no barrier, as a bare adatom. On a flat face a lone one usually lies well above the solid, so the last ligand may leave more easily at a real step or island. A metal atom can also do so with one of the face's O, as at a kink, and in a further run with one halogen. Either can give etching, which may or may not be real. Where DFT's layers of a compound film's own elements, or of Al or Zn, gather into islands, atoms also pass straight between those and the solids, which can speed etching as well as growth, though a step's values are a lone adatom's. Other atoms first have to leave theirs.", "simulation": "Our own mean-field rate equations, with 15 sites a nm² and nothing fitted to measurements, ran from the clean face for up to 100 cycles. Residues can go on building up for thousands, so even a growth that isn't marked as still changing may later fall, or stop. By-products never return, one with a metal, Si or B but no C or H leaves no faster than its vapour pressure in that functional allows (where it isn't also a reactant, and the calculated solids and 100 Pa of O2 can make it up; RPBE's is often many powers of ten above the others', and can give false etching), and the face keeps its structure. In a cycle, residues stay on top and block the face, and a solid that their chemical potentials favour is only noted. The precursor was also run by itself, on the steps that all its cycles on this face share, and once more with its metal's carbides, nitrides, oxides and phosphides free to grow and one atomic layer of the film within reach. Any carbon of its own can also become graphite, with no barrier, in a third such run, and in no other. In those three its own O, and its N except on a nitride, are crowded as its other fragments are. No other solid has a surface of its own, so the model can miss the growth of an oxide that ends a real window. The cycles ended sooner only where they repeated exactly, or were very slow to integrate. Any others are marked as still changing if their deposit varied by over 5% plus 0.005 atoms a nm² in the last 30, unless they swing. A swing's mean can depend on the time steps. Bare foreign adatoms that are under 1e-20 a site name no solid, unless the face also holds islands of them, or bare carbon chains.", "crowding": "A fragment's binding weakens as in DFT's layers of it, or of one with the same two or more atoms other than H, and steeply beyond the densest, which a small cell can make too sharp for a large ligand. Any other, and NH3, is raised by the layer's spreading pressure times its van der Waals footprint, and if it's volatile by at most its binding. Any attraction in DFT's layers is left out, unless single atoms gather into islands. A gas with a calculated vapour pressure counts as volatile above 1e-4 Pa, a sharp switch that can itself start or stop the growth. Only this cycle's own layers lend their curves, so another cycle on this face may crowd the same fragment differently. A molecule that may lie on top of the layer takes almost no room, so one that evaporates slowly can pile up past a layer. A metal complex's saddle is raised as its reactants are, and any other by the mean of its two sides. There are no hydrogen bonds between unlike species, so NH3 and H2O are hindered too much. In 5678 of our rev-vdW-DF2 calculations of a fragment or a saddle in a layer of another, made after this rule was chosen, the mean rise was 0.52 eV, and 0.80 eV by this rule, whose mean error was 0.50 eV (77% of the rises' mean size). 40% of those layers were of O, CO, Cl or F, and 75% on pure metals. A full layer can jam, since a step's products need their whole size in it, which can give a false lack of growth. Growth can be very sensitive to those sizes: making one residue 7% smaller cut one cycle's a hundredfold, and giving fragments that differ only in H their own sizes, in place of one, moved some onsets by over 200 K, in several functionals alike. The model also assumes that H crowds only H, that bare metal atoms crowd only each other, that a co-reactant's own O, N, halogen, Si, B, Al or Zn species crowd only each other (but for O beside a halide or oxide precursor), and that all the rest crowd each other. In DFT's layers those groups do crowd each other. The assumption stands in for a real layer's defects and for reactions on top of it, so the groups' amounts can add up to more than a real face holds. One further run has a single group. Where a layer was calculated in two cells, and its lone fragment binds more strongly in the wider one than in the narrower, that gain is left out, as is any smaller repulsion."}, "checks_against_measurements": ["This model missed our pass mark against published processes (70% of each outcome right, and temperatures within 50 K, better than guessing their median and 75% in order). So did an earlier version, whose cases guided its changes. It ran at its own doses, on flat faces, and is fitted to no case, but wasn't built blind to any. Growth counted, self-limited or not, at any temperature that the paper tried, unless one foreign solid stayed favoured. The figures are rev-vdW-DF2's. Its new cases are too few for a pass. Of 6 processes that grew the metal, it grew it in 3, but all of those are just old cases with one more dose. In 6 that grew an oxide or a nitride, it grew no metal, but nothing else either. For 7 precursors, its temperatures of decomposition were a mean 219 K from the published ones (42% of the absolute temperature; +162 K with its sign), or 120 K (23%; +40 K) if their carbon can become graphite, against 85 K for guessing their median. Many of the published ones are only upper bounds, and one is disputed. On the old cases, which are no test of the changes, it grew the metal in 19 of the 24 that did (RPBE in 4, and rev-vdW-DF2 in 2 if every adsorbate crowds every other), and wrongly in 3 of the 11 that didn't. It was off by 78 K (16%; +58 K) in 18 lowest reported temperatures of growth, against 47 K for guessing, and by 267 K (50%; +255 K) in 8 of decomposition, or 126 K (24%; +37 K) with graphite, against 86 K. Temperatures outside 50 to 650 °C count as those ends, and without graphite 9 of the 15 precursors didn't decompose below 650 °C. Most of the processes that grew the metal burn the ligands of Ru, Rh or Ir, and none confirms the model's growth from a chloride, or of a silicide or an aluminide.", "Against the tabulated enthalpies of 26 whole reactions of 12 precursors (halides, carbonyls and RuO₄), for each molecule of precursor, the mean absolute error was 1.57 eV (47% of the mean size) in rev-vdW-DF2, 1.59 (47%) in r²SCAN+rVV10, 1.94 (57%) in optB88-vdW and 1.76 (52%) in RPBE. Every one was too far uphill in every method, so the methods' spread doesn't show this error. VASP repeated three of them in all but RPBE, and was a further 0.05 to 0.36 eV uphill (2% to 13% of the error). In rev-vdW-DF2, 93 differences between them of over 0.3 eV (5.1 on average) were 15% off, and 95% had the right sign. So rev-vdW-DF2 missed our pass mark (0.5 eV and 15%). For 3 that burn two precursors' ligands, the mean absolute error was 5.53 eV (8.9% of the mean size) in rev-vdW-DF2, 4.46 (7.1%) in r²SCAN+rVV10, 5.67 (9.1%) in optB88-vdW and 4.88 (7.8%) in RPBE. So rev-vdW-DF2 missed our pass mark (the same).", "Against 15 barriers of small molecules on Ru, Rh, Ir and NiAl, derived from measurements (three are those of functionals that match molecular beams, one of them RPBE), the mean absolute error was 0.41 eV (46% of the mean size) in rev-vdW-DF2, 0.50 (55%) in r²SCAN+rVV10, 0.35 (39%) in optB88-vdW and 0.16 (18%) in RPBE. On average rev-vdW-DF2 put the 7 from the gas 0.56 eV (77%) too low, the 5 splittings on the surface 0.29 eV (31%) too low and the 3 recombinations 0.28 eV (22%) too high. In rev-vdW-DF2, 29 differences between them of over 0.2 eV (0.87 on average) were 58% off, and 86% had the right sign. So rev-vdW-DF2 missed our pass mark (0.2 eV and 25%, with differences under 50% off and 85% right in sign). RPBE met it. Trends between faces are barely tested. No measured case had a halogen, a precursor or a large ligand, or was on Mo or a silicide.", "Against 9 binding energies of H, O and small molecules on Ru, Rh and Ir, derived from measurements, the mean absolute error was 0.33 eV (29% of the mean size) in rev-vdW-DF2, 0.49 (43%) in r²SCAN+rVV10, 0.33 (29%) in optB88-vdW and 0.29 (25%) in RPBE. In rev-vdW-DF2, all of them were too strong. RPBE's error is mostly that of NH₃ and two alkanes, which it binds too weakly or not at all. In rev-vdW-DF2, 7 differences between them of over 0.2 eV (0.61 on average) were 25% off, and 100% had the right sign. So rev-vdW-DF2 missed our pass mark (0.2 eV and 25%, with differences under 50% off and 85% right in sign). Trends between faces are barely tested. No measured case had a halogen, a precursor or a large ligand, or was on Mo or a compound."], "this_network": {"fragments": 54, "steps": {"with a saddle": 79, "with an estimated top": 4, "left out for want of a value": 1}, "layers": 11, "left_out": ["Mo(CH2CHCH2)2* + H* → Mo(CH2CHCH2)* + CH3CHCH2*"]}, "how_steps_are_given": "Each functional's list is the reaction energy and the barrier (electronic, in eV), and log10 of the rate constant per second at 200, 300 and 400 °C. All are for the bare face, and count from reactants that lie apart, so crowding changes them. A rate is the constant times each reactant's coverage, and a landing's is for one site at its dose's pressure. The bonds and the prefactor are rev-vdW-DF2's, and the prefactor goes with the electronic barrier at 300 °C. The lists of fastest steps rank only scissions, chosen transfers and desorption, and not additions or most other reverse steps, which may be faster.", "cycle": {"simulation": "rev-vdW-DF2's at 400 °C", "outcome": "no growth of Mo, with solid C favoured", "route": "A closed route for one unit of film, which doesn't run at any useful rate. It's pieced together from the commonest steps in any of that simulation's cycles, with a preference for taking up a co-reactant and for ordinary by-products.", "net": {"reaction": "Mo(CH2CHCH2)4(g) + 2 CH3CH2OH(g) → Mo(s) + 4 CH3CHCH2(g) + 2 CH3CHO(g)", "electronic energy, and free energy at 200, 300 and 400 °C with each gas at 1 bar, in eV": {"rev-vdW-DF2": [-0.34, -3.62, -4.24, -4.85], "r²SCAN+rVV10": [-0.11, -3.39, -4.01, -4.62], "optB88-vdW": [-0.35, -3.63, -4.25, -4.86], "RPBE": [-1.81, -5.09, -5.71, -6.32]}, "agreement": "The functionals agree on the sign at 300 °C, where they differ by up to 1.70 eV, or 37% of its mean size.", "by_other_methods": {"about": "Enthalpy at 298 K, partly from measurement. The gases and the solid's free atoms are in each method, in Gaussians, with rev-vdW-DF2's vibrations. The atoms condense by their elements' measured enthalpies of sublimation (CRC Handbook, 2000), and a compound forms from its elements in rev-vdW-DF2. It has no spin–orbit coupling, whose lowering of a heavy atom would put deposition further downhill. No rate or simulation uses it. Against the tabulated enthalpies of 12 reductions of gaseous halides and oxides by H₂, the mean absolute error was 0.46 eV (20% of the mean size) in ωB97M-V, 0.55 (23%) in ωB97M(2) and 0.35 (15%) in CCSD(T). So ωB97M-V missed our pass mark (0.5 eV and 15%). On the 26 reactions by which the slabs' methods were checked, the mean absolute error was 0.72 eV (21% of the mean size) in ωB97M-V, 0.85 (25%) in ωB97M(2) and 0.32 (9.4%) in CCSD(T). On the 3 that burn ligands, the mean absolute error was 1.68 eV (2.7% of the mean size) in ωB97M-V, 1.68 (2.7%) in ωB97M(2) and 0.32 (2.1%) in CCSD(T) (on the 1 that gave a value). No scored case had Rh or Ir.", "enthalpy_at_25_°C_eV": {"CCSD(T)": -1.06, "ωB97M-V": -1.63, "ωB97M(2)": -0.78}}}, "doses": [{"dose": "Mo(CH2CHCH2)4", "sum": "Mo(CH2CHCH2)4(g) + 4 H* → Mo(s) + 4 CH3CHCH2(g)", "steps": [{"step": "Mo(CH2CHCH2)4(g) → Mo(CH2CHCH2)4*", "rev-vdW-DF2": [-2.42, 0.0, 3.7, 3.7, 3.6], "r²SCAN+rVV10": [-2.95, 0.0, 3.7, 3.7, 3.6], "optB88-vdW": [-2.16, 0.0, 3.7, 3.7, 3.6], "RPBE": [-0.26, 0.0, 3.7, 3.7, 3.6]}, {"step": "Mo(CH2CHCH2)4* → Mo(CH2CHCH2)3* + CH2CHCH2*", "rev-vdW-DF2": [-4.38, 0.66, 5.3, 6.6, 7.6], "r²SCAN+rVV10": [-4.62, 0.64, 5.5, 6.8, 7.8], "optB88-vdW": [-4.08, 0.55, 6.5, 7.6, 8.4], "RPBE": [-3.48, 0.44, 7.7, 8.6, 9.3], "bonds_at_the_saddle": "Mo–C 2.67 Å", "log10_prefactor": 12.5}, {"step": "Mo(CH2CHCH2)3* → Mo(CH2CHCH2)2* + CH2CHCH2*", "rev-vdW-DF2": [-1.26, 0.07, 12.2, 12.3, 12.4], "r²SCAN+rVV10": [-1.43, 0.07, 12.2, 12.3, 12.4], "optB88-vdW": [-1.13, 0.08, 12.1, 12.2, 12.3], "RPBE": [-1.07, 0.09, 12.0, 12.1, 12.2], "bonds_at_the_saddle": "Mo–C 2.65 Å", "log10_prefactor": 12.9}, {"step": "Mo(CH2CHCH2)2* → Mo(CH2CHCH2)* + CH2CHCH2*", "rev-vdW-DF2": [0.3, 1.01, 2.2, 4.2, 5.5], "r²SCAN+rVV10": [0.34, 1.11, 1.1, 3.3, 4.8], "optB88-vdW": [0.26, 0.89, 3.5, 5.2, 6.4], "RPBE": [0.18, 0.85, 3.9, 5.6, 6.7], "bonds_at_the_saddle": "Mo–C 3.08 Å", "log10_prefactor": 13.1}, {"step": "Mo(CH2CHCH2)* → Mo* + CH2CHCH2*", "rev-vdW-DF2": [-0.13, 0.54, 6.8, 7.8, 8.5], "r²SCAN+rVV10": [-0.14, 0.53, 6.8, 7.8, 8.5], "optB88-vdW": [-0.15, 0.51, 7.0, 8.0, 8.6], "RPBE": [-0.2, 0.51, 7.0, 8.0, 8.6], "bonds_at_the_saddle": "Mo–C 3.01 Å", "log10_prefactor": 12.5}, {"step": "CH2CHCH2* + H* → CH3CHCH2*", "times": "4", "rev-vdW-DF2": [0.69, 1.01, 2.5, 4.4, 5.8], "r²SCAN+rVV10": [0.79, 1.11, 1.4, 3.6, 5.1], "optB88-vdW": [0.61, 0.99, 2.8, 4.7, 6.0], "RPBE": [0.48, 0.92, 3.5, 5.3, 6.5], "bonds_at_the_saddle": "C–H 1.54 Å", "log10_prefactor": 13.3}, {"step": "CH3CHCH2* → CH3CHCH2(g)", "times": "4", "rev-vdW-DF2": [1.74, 1.74, -0.9, 2.4, 4.6], "r²SCAN+rVV10": [1.98, 1.98, -3.4, 0.3, 2.8], "optB88-vdW": [1.62, 1.62, 0.3, 3.4, 5.5], "RPBE": [0.72, 0.72, 10.0, 11.3, 12.2], "log10_prefactor": 17.6}, {"step": "Mo* → Mo(s)", "reaction_energy_eV": {"rev-vdW-DF2": -1.12, "r²SCAN+rVV10": -1.18, "optB88-vdW": -1.03, "RPBE": -0.99}}]}, {"dose": "CH3CH2OH", "sum": "2 CH3CH2OH(g) → 2 CH3CHO(g) + 4 H*", "steps": [{"step": "CH3CH2OH(g) → CH3CH2OH*", "times": "2", "rev-vdW-DF2": [-0.92, 0.0, 5.1, 5.0, 5.0], "r²SCAN+rVV10": [-1.08, 0.0, 5.1, 5.0, 5.0], "optB88-vdW": [-0.96, 0.0, 5.1, 5.0, 5.0], "RPBE": [-0.14, 0.0, 2.3, 2.2, 2.2]}, {"step": "CH3CH2OH* → CH3CH2O* + H*", "times": "2", "rev-vdW-DF2": [-1.61, 0.24, 12.0, 12.2, 12.3], "r²SCAN+rVV10": [-1.72, 0.26, 11.8, 12.0, 12.2], "optB88-vdW": [-1.63, 0.26, 11.7, 12.0, 12.1], "RPBE": [-1.41, 0.29, 11.5, 11.7, 11.9], "bonds_at_the_saddle": "O–H 1.19 Å", "log10_prefactor": 14.3}, {"step": "CH3CH2O* → CH3CHO* + H*", "times": "2", "rev-vdW-DF2": [-0.13, 0.8, 5.9, 7.1, 8.0], "r²SCAN+rVV10": [-0.21, 0.82, 5.8, 7.0, 7.9], "optB88-vdW": [-0.01, 0.89, 4.9, 6.3, 7.3], "RPBE": [0.03, 0.93, 4.6, 6.0, 7.0], "bonds_at_the_saddle": "C–H 1.56 Å", "log10_prefactor": 14.2}, {"step": "CH3CHO* → CH3CHO(g)", "times": "2", "rev-vdW-DF2": [2.13, 2.13, -4.5, -0.7, 2.0], "r²SCAN+rVV10": [2.4, 2.4, -7.4, -3.1, 0.0], "optB88-vdW": [2.1, 2.1, -4.2, -0.4, 2.3], "RPBE": [1.13, 1.13, 6.1, 8.1, 9.5], "log10_prefactor": 18.1}]}]}, "competing_reactions": {"fastest_steps_of_each_reactant_and_ligand": {"Mo(CH2CHCH2)4*": [{"step": "Mo(CH2CHCH2)4* → Mo(CH2CHCH2)3(CH2CHCH)* + H*", "rev-vdW-DF2": [-4.42, 0.53, 7.9, 8.7, 9.4], "r²SCAN+rVV10": [-4.67, 0.66, 6.5, 7.6, 8.4], "optB88-vdW": [-4.1, 0.61, 7.1, 8.1, 8.8], "RPBE": [-3.17, 0.92, 3.7, 5.3, 6.4], "bonds_at_the_saddle": "C–H 1.31 Å", "log10_prefactor": 13.4}, {"step": "Mo(CH2CHCH2)4* → Mo(CH2CHCH2)3* + CH2CHCH2*", "values": "as above"}, {"step": "Mo(CH2CHCH2)4* + H* → Mo(CH2CHCH2)3* + CH3CHCH2*", "note": "Its top isn't a converged saddle, but is held where a learned potential's was. In DFT further bonds parted beyond its top.", "rev-vdW-DF2": [-3.68, -3.5, -0.4, 1.8], "r²SCAN+rVV10": [-3.83, 1.67, -4.3, -1.0, 1.3], "optB88-vdW": [-3.47, 1.55, -3.0, 0.0, 2.2], "RPBE": [-3.0, 1.36, -1.0, 1.7, 3.6], "log10_prefactor": 13.7}, {"step": "Mo(CH2CHCH2)4* → Mo(CH2CHCH2)4(g)", "rev-vdW-DF2": [2.42, 2.42, -12.2, -7.2, -3.6], "r²SCAN+rVV10": [2.95, 2.95, -17.9, -11.8, -7.6], "optB88-vdW": [2.16, 2.16, -9.5, -4.9, -1.7], "RPBE": [0.26, 0.26, 10.7, 11.8, 12.5], "log10_prefactor": 14.1}], "CH3CH2OH*": [{"step": "CH3CH2OH* → CH3CH2O* + H*", "values": "as above"}, {"step": "CH3CH2OH* → CH3CH2OH(g)", "rev-vdW-DF2": [0.92, 0.92, 7.4, 9.0, 10.1], "r²SCAN+rVV10": [1.08, 1.08, 5.8, 7.7, 8.9], "optB88-vdW": [0.96, 0.96, 7.0, 8.7, 9.8], "RPBE": [0.14, 0.14, 13.0, 13.1, 13.1], "log10_prefactor": 17.1}, {"step": "CH3CH2OH* → CH3CHOH* + H*", "rev-vdW-DF2": [-0.47, 0.66, 7.1, 8.1, 8.8], "r²SCAN+rVV10": [-0.54, 0.69, 6.8, 7.8, 8.5], "optB88-vdW": [-0.39, 0.74, 6.3, 7.4, 8.2], "RPBE": [-0.23, 0.78, 5.8, 7.0, 7.8], "bonds_at_the_saddle": "C–H 1.49 Å", "log10_prefactor": 13.9}], "CH2CHCH2*": [{"step": "CH2CHCH2* → CH2CHCH* + H*", "rev-vdW-DF2": [-0.37, 0.53, 9.2, 10.0, 10.6], "r²SCAN+rVV10": [-0.41, 0.58, 8.7, 9.6, 10.3], "optB88-vdW": [-0.37, 0.54, 9.1, 9.9, 10.5], "RPBE": [-0.35, 0.57, 8.9, 9.7, 10.4], "bonds_at_the_saddle": "C–H 1.76 Å", "log10_prefactor": 14.7}]}, "the_precursor_alone": {"about": "One dose and purge of the precursor on the clean face at 400 °C, in rev-vdW-DF2's simulation.", "gases_given_off_less_taken_up_per_nm2": {"H2(g)": 12, "Mo(CH2CHCH2)4(g)": -1.2}, "left_on_each_nm2": {"C2*": 6.6, "C*": 0.89}, "one_of_its_routes": "Mo(CH2CHCH2)4(g) → Mo(s) + 10 H2(g) + 6 C2*", "steps": [{"step": "Mo(CH2CHCH2)4(g) → Mo(CH2CHCH2)4*", "values": "as above"}, {"step": "Mo(CH2CHCH2)4* → Mo(CH2CHCH2)3(CH2CHCH)* + H*", "values": "as above"}, {"step": "Mo(CH2CHCH2)3(CH2CHCH)* → Mo(CH2CHCH2)3* + CH2CHCH*", "note": "Its top isn't a converged saddle, but is held where a learned potential's was.", "rev-vdW-DF2": [-0.34, 1.57, -2.0, 0.9, 3.0], "r²SCAN+rVV10": [-0.36, 1.68, -3.2, 0.0, 2.2], "optB88-vdW": [-0.35, 1.44, -0.6, 2.1, 4.0], "RPBE": [-0.66, 1.12, 2.8, 4.9, 6.4], "log10_prefactor": 14.7}, {"step": "Mo(CH2CHCH2)3* → Mo(CH2CHCH2)2* + CH2CHCH2*", "values": "as above"}, {"step": "Mo(CH2CHCH2)2* → Mo(CH2CHCH2)(CH2CHCH)* + H*", "rev-vdW-DF2": [-0.03, 0.62, 7.9, 8.9, 9.6], "r²SCAN+rVV10": [-0.04, 0.68, 7.3, 8.4, 9.1], "optB88-vdW": [-0.09, 0.65, 7.6, 8.7, 9.4], "RPBE": [-0.26, 0.66, 7.5, 8.6, 9.3], "bonds_at_the_saddle": "C–H 1.68 Å", "log10_prefactor": 14.3}, {"step": "Mo(CH2CHCH2)(CH2CHCH)* → Mo(CH2CHCH2)* + CH2CHCH*", "rev-vdW-DF2": [-0.05, 0.9, 3.7, 5.3, 6.4], "r²SCAN+rVV10": [-0.03, 0.95, 3.2, 4.9, 6.1], "optB88-vdW": [-0.02, 0.9, 3.7, 5.3, 6.4], "RPBE": [0.09, 1.02, 2.5, 4.3, 5.6], "bonds_at_the_saddle": "Mo–C 3.18 Å", "log10_prefactor": 13.2}, {"step": "Mo(CH2CHCH2)* → Mo* + CH2CHCH2*", "values": "as above"}, {"step": "CH2CHCH2* → CH2CHCH* + H*", "times": "2", "values": "as above"}, {"step": "CH2CHCH* → CHCHCH* + H*", "times": "4", "rev-vdW-DF2": [-0.43, 0.39, 10.3, 10.8, 11.2], "r²SCAN+rVV10": [-0.51, 0.4, 10.2, 10.7, 11.1], "optB88-vdW": [-0.37, 0.41, 10.0, 10.6, 11.0], "RPBE": [-0.35, 0.4, 10.1, 10.7, 11.1], "bonds_at_the_saddle": "C–H 1.53 Å", "log10_prefactor": 14.2}, {"step": "CHCHCH* → C2H2* + CH*", "times": "4", "rev-vdW-DF2": [-1.16, 0.17, 11.2, 11.5, 11.7], "r²SCAN+rVV10": [-1.32, 0.15, 11.5, 11.8, 11.9], "optB88-vdW": [-1.18, 0.18, 11.1, 11.5, 11.7], "RPBE": [-1.22, 0.16, 11.4, 11.6, 11.9], "bonds_at_the_saddle": "C–C 1.84 Å", "log10_prefactor": 13.1}, {"step": "C2H2* → CHC* + H*", "times": "4", "rev-vdW-DF2": [-0.03, 1.07, 3.5, 5.3, 6.5], "r²SCAN+rVV10": [-0.08, 1.12, 3.0, 4.8, 6.1], "optB88-vdW": [-0.01, 1.1, 3.2, 5.0, 6.3], "RPBE": [0.01, 1.12, 3.0, 4.9, 6.2], "bonds_at_the_saddle": "C–H 1.69 Å", "log10_prefactor": 14.7}, {"step": "CHC* → C2* + H*", "times": "4", "rev-vdW-DF2": [-0.15, 1.0, 3.8, 5.5, 6.6], "r²SCAN+rVV10": [-0.21, 1.02, 3.6, 5.3, 6.5], "optB88-vdW": [-0.14, 1.05, 3.3, 5.1, 6.3], "RPBE": [-0.1, 1.05, 3.3, 5.0, 6.3], "bonds_at_the_saddle": "C–H 1.39 Å", "log10_prefactor": 14.3}, {"step": "CH* → C* + H*", "times": "4", "rev-vdW-DF2": [-0.01, 1.11, 2.3, 4.2, 5.5], "r²SCAN+rVV10": [-0.03, 1.18, 1.5, 3.5, 4.9], "optB88-vdW": [0.04, 1.17, 3.6, 5.0], "RPBE": [0.16, 1.24, 0.9, 3.0, 4.5], "bonds_at_the_saddle": "C–H 1.53 Å", "log10_prefactor": 13.9}, {"step": "2 C* → C2*", "times": "2", "rev-vdW-DF2": [-0.13, 1.65, -4.3, -1.3, 0.9], "r²SCAN+rVV10": [-0.1, 1.72, -5.0, -1.9, 0.4], "optB88-vdW": [-0.21, 1.57, -3.5, -0.6, 1.4], "RPBE": [-0.35, 1.39, -1.5, 1.1, 2.8], "bonds_at_the_saddle": "C–C 2.06 Å", "log10_prefactor": 13.2}, {"step": "2 H* → H2*, with no saddle by assumption", "times": "10", "note": "Many starts of H2* fell apart as they relaxed on the learned potential PET-MAD, so the simulation lets it split and rejoin with no saddle, beside any path that has one. DFT didn't test that.", "reaction_energy_eV": {"rev-vdW-DF2": 1.01, "r²SCAN+rVV10": 1.13, "optB88-vdW": 0.99, "RPBE": 0.95}}, {"step": "H2* → H2(g)", "times": "10", "rev-vdW-DF2": [0.4, 0.4, 10.5, 11.1, 11.6], "r²SCAN+rVV10": [0.49, 0.49, 9.5, 10.3, 10.9], "optB88-vdW": [0.35, 0.35, 11.0, 11.6, 11.9], "RPBE": [0.21, 0.21, 12.6, 12.8, 13.0], "log10_prefactor": 14.7}, {"step": "Mo* → Mo(s)", "values": "as above"}]}, "by_thermodynamics": {"about": "Each reactant's most favourable overall reaction by itself or with the film, whatever its rate, among the calculated solids and this network's gases, by rev-vdW-DF2's free energy at 300 °C.", "Mo(CH2CHCH2)4": {"reaction": "23 Mo(s) + Mo(CH2CHCH2)4(g) → 12 Mo2C(s) + 10 H2(g)", "electronic energy, and free energy at 200, 300 and 400 °C with each gas at 1 bar, in eV": {"rev-vdW-DF2": [-7.78, -15.34, -16.41, -17.52], "r²SCAN+rVV10": [-6.24, -13.8, -14.87, -15.99], "optB88-vdW": [-7.06, -14.62, -15.69, -16.8], "RPBE": [-4.87, -12.42, -13.49, -14.61]}, "agreement": "The functionals agree on the sign at 300 °C, where they differ by up to 2.92 eV, or 19% of its mean size."}, "CH3CH2OH": {"reaction": "9/2 Mo(s) + CH3CH2OH(g) → 2 Mo2C(s) + 1/2 MoO2(s) + 3 H2(g)", "electronic energy, and free energy at 200, 300 and 400 °C with each gas at 1 bar, in eV": {"rev-vdW-DF2": [-1.44, -2.97, -3.15, -3.34], "r²SCAN+rVV10": [-1.17, -2.7, -2.88, -3.07], "optB88-vdW": [-1.52, -3.05, -3.23, -3.42], "RPBE": [-0.39, -1.92, -2.1, -2.29]}, "agreement": "The functionals agree on the sign at 300 °C, where they differ by up to 1.13 eV, or 40% of its mean size."}}, "decomposition_in_the_gas": {"method": "Single points in Gaussian bases in our DFT code, on PBE0-D3(BJ) structures, for the single steps that a search with the learned potential OrbMol-v2 found likeliest. Saddles have transition-state theory's rates, and bonds that break without one a ceiling, from rejoining at every collision. The rates are for 10 Pa of the vapour in 100 Pa of N2, and are forward ones alone, so less is lost where the products rejoin. Surfaces, chains and routes of several steps aren't counted, and can be far faster. Against 5 measured rates of silanes' and aluminium alkyls' eliminations at high pressure, the rates were off by a mean factor of 18.1 in ωB97M-V, 19.8 in PBE0-D3(BJ) and 86.0 in r²SCAN-D4. As free-energy barriers, in ωB97M-V, 8 differences between them of over 0.2 eV (0.68 on average) were 29% off, and 100% had the right sign. So ωB97M-V missed our pass mark (tenfold, with differences under 50% off and 85% right in sign). No transition metal's rate was checked, nor the slowing at low pressure. These rates aren't in the simulation.", "Mo(CH2CHCH2)4": {"fastest_at_400_°C": "Mo(CH2CHCH2)4 → Mo(CH2CHCH2)3 + CH2CHCH2", "doubts": ["Some of these results are doubtful; see the notes after them."], "log10 of a ceiling on the calculated channels' forward rate per second at 200, 300 and 400 °C": {"ωB97M-V": [0.5, 4.2, 6.1], "PBE0-D3(BJ)": [1.8, 5.1, 6.3], "r²SCAN-D4": [3.1, 5.7, 6.5], "ωB97M(2)": [-4.4, 0.2, 3.4], "CCSD(T)": [-3.0, 1.3, 4.3]}, "notes_on_the_results": {"doubts": ["ωB97M-V's energy of Mo(CH2CHCH2)4 → Mo(CH2CHCH2)3 + CH2CHCH2 is 32 kJ/mol below CCSD(T)'s 255 (both electronic), so the main value is unsure.", "The energy of Mo(CH2CHCH2)4 → Mo(CH2CHCH2)3 + CH2CHCH2 by ωB97M(2) lies 44 kJ/mol outside the other functionals' 199 to 223 (all electronic). Either side may be wrong."]}}, "CH3CH2OH": {"fastest_at_400_°C": "CH3CH2OH → C2H4 + H2O", "log10 of the calculated channels' forward rate per second at 200, 300 and 400 °C": {"ωB97M-V": [-16.4, -11.2, -7.5], "PBE0-D3(BJ)": [-16.1, -10.9, -7.2], "r²SCAN-D4": [-14.7, -9.7, -6.2], "ωB97M(2)": [-16.9, -11.6, -7.8], "CCSD(T)": [-17.1, -11.8, -7.9]}}}}, "simulated_growth": {"about": "Simulated every 25 °C. Growth is the metal's atoms a nm² in the last cycle, and counts from 0.15. It's unlimited, as in chemical vapour deposition, if it's over 30 or if a dose of the precursor by itself still deposits over a quarter as much after 200 to 1,900 s of it, on the shared steps, which lack any traps or routes that this cycle's add. That deposit may then still be changing, by tenfold or more. What one reactant deposits otherwise is named at about that share, and etching is a net loss of the metal. Such rates assume an endless supply of gas. Self-limited growth needn't be saturated, since the cycle may clear the residues that stop a reactant by itself. A window is where growth is self-limited, the metal's share of the deposit is within 9 at.% of the film's, the precursor doesn't go on depositing with its residues, and no foreign solid is named. One is named only if it's favoured at the end of every dose (in unlimited growth, of the precursor's), among the elements and the incomplete set of compounds, nearly all binary, that were calculated. The face also has to hold over one atom a nm² of each of its foreign elements, even if only in whole ligands, so a solid may be favoured within a window too. Of several, the one that gains most for each of its atoms is named, though another may be more stable. All four functionals put every checked deposition from a halide, a carbonyl or RuO4 too far uphill, by about half of its enthalpy's mean size, so a lack of growth, or etching, may be false even where they agree.", "doubt": "As the precursor lands, a ligand already lets go of much of its hold on the metal, so its binding includes that, and its first barriers aren't those of the whole molecule. Whether a search finds such a form is partly chance, and can make similar precursors' binding differ by over 2 eV. The precursor's carbon has no sink in the model's main runs, so any that stays shuts the face, and limits the growth by assumption. A lack of deposition by the precursor alone, or a window's upper end, is therefore no sign that it's stable. In the other limit, if its carbon can also become graphite with no barrier, which may be too easy, the precursor alone first goes on depositing at 225 °C in rev-vdW-DF2. Only bare C atoms and chains become graphite, so any other fragments can jam the face, and delay that by over 100 K.", "rev-vdW-DF2": {"outcomes": {"50 to 650 °C": "no growth of Mo, with solid C favoured"}, "°C": [100, 150, 200, 250, 300, 350, 400], "Mo in a cycle": [0, 0, 0, 0, 0, 0, 0], "Mo from the precursor alone, with no sink for its carbon": [0, 0, 0, 0, 0, 0, 0], "Mo from the precursor alone, if its residues can form solids, and its carbon graphite, with no barrier": [0, 0, 0.084, 1.9, 22, 280, 2600], "C left in broken ligands by its first dose": [3.5, 3.6, 4.3, 13, 14, 14, 14], "at_400_°C_where_the_cycles_give_no_growth": {"left_on_each_nm2": {"C2*": 6.7, "C*": 0.86, "O*": 0.071}}}, "r²SCAN+rVV10": {"outcomes": {"50 to 650 °C": "no growth of Mo, with solid C favoured"}, "°C": [100, 150, 200, 250, 300, 350, 400], "Mo in a cycle": [0, 0, 0, 0, 0, 0, 0], "Mo from the precursor alone, with no sink for its carbon": [0, 0, 0.027, 0, 0, 0, 0], "Mo from the precursor alone, if its residues can form solids, and its carbon graphite, with no barrier": [0, 0, 0.06, 0.4, 4.0, 46, 490], "C left in broken ligands by its first dose": [3.8, 4.1, 4.9, 7.4, 14, 14, 14], "at_400_°C_where_the_cycles_give_no_growth": {"left_on_each_nm2": {"C2*": 7.0, "C*": 0.39, "O*": 0.052}}}, "optB88-vdW": {"outcomes": {"50 to 650 °C": "no growth of Mo, with solid C favoured"}, "°C": [100, 150, 200, 250, 300, 350, 400], "Mo in a cycle": [0, 0, 0, 0, 0, 0, 0], "Mo from the precursor alone, with no sink for its carbon": [0.0094, 0, 0, 0, 0, 0, 0], "Mo from the precursor alone, if its residues can form solids, and its carbon graphite, with no barrier": [0.022, 0.072, 1.7, 22, 380, 4200, 31000], "C left in broken ligands by its first dose": [4.6, 5.9, 12, 13, 14, 14, 14], "at_400_°C_where_the_cycles_give_no_growth": {"left_on_each_nm2": {"C2*": 6.6, "C*": 1.0, "O*": 0.14}}}, "RPBE": {"outcomes": {"50 to 650 °C": "no growth of Mo, with solid C favoured"}, "°C": [100, 150, 200, 250, 300, 350, 400], "Mo in a cycle": [0, 0, 0, 0, 0, 0, 0], "Mo from the precursor alone, with no sink for its carbon": [0, 0, 0, 0, 0, 0, 0], "Mo from the precursor alone, if its residues can form solids, and its carbon graphite, with no barrier": [0.081, 0.13, 0.21, 0.32, 0.45, 0.63, 0.85], "C left in broken ligands by its first dose": [7.8, 7.1, 7.8, 9.0, 11, 11, 11], "at_400_°C_where_the_cycles_give_no_growth": {"left_on_each_nm2": {"C2*": 5.7, "C*": 0.98, "O*": 0.56}, "most_limiting_step": "The face is still slowly filling with C, of which the doses remove less than they bring."}}, "rev-vdW-DF2, if every adsorbate crowds every other": {"50 to 100 °C": "no growth of Mo, with solid MoC favoured", "125 to 650 °C": "no growth of Mo, with solid C favoured"}}, "one_simulated_cycle": {"about": "Cycle 100 of rev-vdW-DF2's simulation at 400 °C, on each nm². Only the largest amounts are given.", "doses": [{"dose": "Mo(CH2CHCH2)4", "gases_given_off_less_taken_up": {}, "left_after_its_purge": {"C2*": 6.7, "C*": 0.86, "O*": 0.071}}, {"dose": "CH3CH2OH", "gases_given_off_less_taken_up": {}, "left_after_its_purge": {"C2*": 6.7, "C*": 0.86, "O*": 0.071}}]}, "simulated_window_up_to_400_°C": {"rev-vdW-DF2": "none", "r²SCAN+rVV10": "none", "optB88-vdW": "none", "RPBE": "none", "agreement": "No functional has one.", "rev-vdW-DF2, if every adsorbate crowds every other": "none", "rev-vdW-DF2, if the steps whose tops weren't found have no barrier": "none"}}